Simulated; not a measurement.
{"formula": "Cu6ScO8", "space_group": "Fm-3m", "property": "Bader charges", "method": {"name": "r²SCAN, with Bader's analysis of the density", "program": "our DFT code", "known_error": "In our tests on over 100 crystals, our DFT code's and VASP's mean charges of an element differed by 0.01 e in the median, and by about 0.3 e at most, in perchlorates, where our DFT code's match a calculation with all the electrons."}, "notes": ["A Bader charge is not an oxidation state: in a salt it's usually smaller, and in an alloy it also counts how the atoms share the space.", "Our own script averages the atoms' charges, and gives any maximum of the density on a bond between two like atoms of a non-metal or metalloid to those atoms.", "Electrons between the atoms, as in an electride, count as an atom's unless the density has a maximum there.", "The remaining notes are on the crystal's structure and ground state.", "Without a U, r²SCAN can turn an insulating oxide or halide with moments into a metal.", "r²SCAN can give a metal moments that are too large, or that the real one lacks, and can choose the wrong order."], "caution": "The crystal's structure or ground state is in some doubt; see the notes after the results.", "values": {"mean_charges_e": {"Cu": 1.12, "Sc": 2.14, "O": -1.11}, "mean_basin_volumes_Å3": {"Cu": 13.9, "Sc": 8.2, "O": 11.6}}, "structure": {"cell": {"a": 9.092}, "sites": [["Cu", "24d", 0, 0.25, 0.25], ["Sc", "4a", 0, 0, 0], ["O", "32f", 0.1407, 0.1407, 0.1407]], "relaxed_in": "r²SCAN", "starting_structure": "a calculated one, made by putting other elements into a structure from the Materials Project or the Crystallography Open Database and relaxing it with the learned potential PET-OMat"}, "ground_state": {"method": "r²SCAN", "program": "our DFT code", "energy_above_hull_meV_per_atom": 18, "magnetic_order": "ferrimagnetic"}, "notes_on_the_results": {"notes": ["The remaining notes are on the crystal's structure and ground state.", "In its magnetic order, a distortion strains the crystal by up to 0.3% and shifts atoms by up to 0.03 Å, which is averaged out in the structure that is given."]}, "run_times": {"this_property": ["Our DFT code, r²SCAN single point with Bader charges (15 atoms, 8×8×8 k-mesh, spin-polarised): 59 s on 16 vCPUs (AMD EPYC)."]}}